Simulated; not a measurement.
{"formula": "Li2PuSe3", "space_group": "C2/m", "property": "magnetic ground state among collinear orders", "method": {"name": "r²SCAN", "program": "dft", "known_error": "On compounds of Ce, Yb and the actinides in our tests, it told rightly whether a magnet has a net moment or is an antiferromagnet in 29 of 41, and gave moments to 30 of 43 that have no magnetic order."}, "notes": ["The moments are spins alone, and a site's is that within a sphere whose radius is about 0.4 of its atom's shortest bond.", "A label such as Se1 counts that element's sites, in the structure's order.", "The values with spin–orbit coupling rest on a further run, with no atom moved and the spins started along c. All the others leave it out. A small change in an actinide's spin doesn't show that the coupling matters little.", "A partly filled 5f shell has several states in r²SCAN, and a calculation can end in one that is up to 0.1 eV per atom above the lowest, with another gap and another ranking of the magnetic orders.", "The moments on plutonium are the spins alone, without the orbital moment, which opposes the spin and is usually as large or larger. The real moments on plutonium, and their order, may be quite different, or they may vanish. With five 5f electrons plutonium's real moment is about 1 μB at most, and with six it is zero, so a larger spin here doesn't mean a larger real moment.", "r²SCAN puts the filled 5f levels of plutonium too high and the empty ones too low, so the real gap may be much wider than r²SCAN's."], "caution": "Some of these results are doubtful; see the notes after them.", "structure": {"cell": {"a": 6.971, "b": 12.252, "c": 6.809, "beta": 110.22}, "sites": [["Li", "2a", 0, 0, 0], ["Li", "2d", 0, 0.5, 0.5], ["Li", "4g", 0, 0.3309, 0], ["Pu", "4h", 0, 0.166, 0.5], ["Se", "4i", 0.2424, 0, 0.7531], ["Se", "8j", 0.2488, 0.17, 0.2519]], "relaxed_in": "r²SCAN", "starting_structure": "a calculated one from the Open Quantum Materials Database"}, "values": {"magnetic_order": "antiferromagnetic", "kind_of_order_is_decided_in_this_method": false, "net_moment_μB_per_formula_unit": 0.0, "site_moments_μB": {"Pu": [4.2, -4.2], "Se1": [0.09, -0.09], "Se2": [0.11, -0.11]}, "with_spin_orbit": {"sizes_of_spin_moments_μB": {"Pu": 3.98}}, "without_it_on_the_same_k_points": {"sizes_of_spin_moments_μB": {"Pu": 4.2}}}, "ground_state": {"method": "r²SCAN", "program": "dft", "energy_above_hull_meV_per_atom": 18}, "notes_on_the_results": {"notes": ["By their coarse meshes of k-points, the list's energies can be several meV off.", "The magnetic order is undecided, since the lowest states are too close to rank with confidence. One of them has a net moment of 4.0 μB per formula unit, and the values are for another. Spins are parallel out to 4.07 Å, and opposed in all of the Pu–Pu pairs at 6.81 Å and in none at 6.97 Å. The spins form alternating (001) layers, 6.4 Å apart.", "This is the lowest state found from 13 collinear starts. The list's distances and energies, per Pu, are from rougher runs with fewer k-points, on the structure relaxed from parallel spins. With the full k-points, and relaxed only where that promised a gain, this state lies 0.7 meV per Pu below parallel spins. Relaxing this order promised next to no gain, so its structure is the one to which the parallel start relaxed. The gap depends on the order: in r²SCAN and on the same k-points, another state, with a net moment of 4.0 μB per formula unit, has a gap that is 0.17 eV narrower. In the rougher runs, an opposed order at +2.7 meV per Pu has a gap in r²SCAN that is 0.30 eV wider than parallel spins'. The list leaves out further states, from +2.9 up.", "The ground state's band edges weren't searched for again with spin–orbit coupling, so its gap with that may be too wide."]}}